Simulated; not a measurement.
{"reaction": "Ga(tfac)3 → Ga(tfac)2 + tfac", "what": "Loss of tfac from tris(trifluoroacetylacetonato)gallium as a radical, in the gas", "ligands": {"tfac": "trifluoroacetylacetonato"}, "about": "Each species is calculated as one uncharged molecule in vacuum, in its lowest form found, whatever its form in a real solid, liquid or vapour. Molecules are chosen to fill series, and some have never been made.", "series": ["Loss of tfac from M(tfac)3 as a radical, in the gas", "Loss of X from GaX3 as a radical, in the gas"], "method": {"program": "The DFT code, in Gaussian basis sets, with all electrons and scalar relativity (X2C).", "structures": "Shapes, conformers and spins were searched with the learned potential OrbMol-v2. The lowest few of each spin were then relaxed in PBE0-D3(BJ), which also gave the harmonic vibrations. That used x2c-TZVPPall on C and H, and the energies' basis on other atoms.", "energies": "Single points on those structures, each with a search for lower electronic states, in x2c-TZVPPall (quadruple zeta from K on) with added diffuse functions, and with no counterpoise correction. Open shells are unrestricted, and so is a singlet where that lowers it. Each species has the spin that is lowest in ωB97M-V, which is the main method. ωB97M(2) is a double hybrid.", "thermal_terms": "An ideal gas at 1 bar, of rigid rotors with PBE0-D3(BJ)'s unscaled harmonic vibrations. The entropy of modes under about 100 cm⁻¹ is damped by Grimme's formula. Only one conformer counts, so entropies and free energies of floppy molecules are rough. All the methods share these terms, and the spin–orbit shift.", "charges_and_bond_orders": "Intrinsic charges and spin populations come from the DFT code's own form of intrinsic atomic orbitals, and bond orders are Wiberg–Mayer indices in similar orbitals.", "spin_orbit_coupling": "Only degenerate radicals' first-order lowering is counted, from their PBE0 orbitals, or for a free atom from the DFT code's built-in PBE atom."}, "check_against_measurements": "This reaction counts as unchecked, as the check had too few cases like it. On 36 measured main-group bond enthalpies (nearly all to H, halogens or alkyls, and none of them to Ga or In), ωB97M-V is off by a mean of 10 kJ/mol (3.1%), and passes the marks that were set beforehand.", "check_of_the_search": "Of 139 random reactions that were searched again, with 2.5 times the effort and other random starts, 0 of 263 species and 2 of 32 saddles came out over 4 kJ/mol lower. The largest fall in a barrier was 41 kJ/mol (13%). The reaction enthalpies moved by a mean of 0.1 kJ/mol (0.04%). That leaves out 1 whose repeat hadn't ended.", "products_less_reactants": {"enthalpy_at_298_K_kJ_per_mol": {"ωB97M-V": 405.1, "PBE0-D3(BJ)": 374.2, "r²SCAN-D4": 375.1, "ωB97M(2)": 410.7}, "agreement": "The 4 values agree on its sign. They span 37 kJ/mol, or 9% of ωB97M-V's.", "its_parts_kJ_per_mol": {"ωB97M-V electronic energy": 422.6, "spin–orbit shift": 0.0, "PBE0-D3(BJ) zero-point energy": -17.6, "heating to 298 K": 0.0}, "PBE0-D3(BJ)_entropy_at_298_K_J_per_mol_K": 216, "ωB97M-V_Gibbs_energy_at_1_bar_kJ_per_mol": {"298 K": 341, "500 K": 293, "700 K": 246}, "D3(BJ)_dispersion's_part_of_PBE0's_value_kJ_per_mol": 24.6}, "the_broken_bond_in_PBE0-D3(BJ)": {"ligand": "tfac", "binds": "by 2 of its 2 possible donor atoms", "distances_Å": {"Ga–O": [1.959, 1.964]}, "sum_of_those_bonds'_orders": 0.87, "ligand's_intrinsic_charge_e": -0.4, "ligand's_Bader_charge_e": -0.7, "electronic_energy_to_part_the_unrelaxed_fragments_kJ_per_mol": 497, "their_relaxation_afterwards_kJ_per_mol": {"the rest": -52, "the ligand": -53}}, "ceilings_on_the_rate": {"method": "A rough ceiling, as no path was searched: the equilibrium constant, times the rate at which the two products would rejoin if every collision of hard spheres 5 Å across did so, and at most kT/h. A barrier to rejoining, a change of spin or the need to line up makes the real rate lower, perhaps by powers of ten. It's the forward rate alone, in the high-pressure limit, so a small molecule at a reactor's pressure can be far slower, and a surface far faster. The rates aren't checked against measurements, and an error of 10 kJ/mol changes one 8-fold at 300 °C. The methods share their entropies, whose error can be tenfold too, and isn't in the spread.", "200 °C": {"log10_of_the_rate_per_s": {"ωB97M-V": -23.5, "PBE0-D3(BJ)": -20.1, "r²SCAN-D4": -20.2, "ωB97M(2)": -24.2}, "spread_across_methods_in_powers_of_ten": 4.0, "in_ωB97M-V": {"set_by": "the products' parting", "ΔH_kJ_per_mol": 404, "log10_of_the_prefactor_of_exp(−ΔH/RT)_per_s": 21.1}}, "300 °C": {"log10_of_the_rate_per_s": {"ωB97M-V": -15.6, "PBE0-D3(BJ)": -12.8, "r²SCAN-D4": -12.9, "ωB97M(2)": -16.2}, "spread_across_methods_in_powers_of_ten": 3.3, "in_ωB97M-V": {"set_by": "the products' parting", "ΔH_kJ_per_mol": 403, "log10_of_the_prefactor_of_exp(−ΔH/RT)_per_s": 21.1}}, "400 °C": {"log10_of_the_rate_per_s": {"ωB97M-V": -10.1, "PBE0-D3(BJ)": -7.7, "r²SCAN-D4": -7.8, "ωB97M(2)": -10.5}, "spread_across_methods_in_powers_of_ten": 2.8, "in_ωB97M-V": {"set_by": "the products' parting", "ΔH_kJ_per_mol": 403, "log10_of_the_prefactor_of_exp(−ΔH/RT)_per_s": 21.1}}}, "species": [{"species": "Ga(tfac)3", "name": "tris(trifluoroacetylacetonato)gallium", "formula": "C15H12F9GaO6", "spin": "singlet", "starts_relaxed": {"by the learned potential": 32, "by DFT, until clearly higher": 2}, "in_PBE0-D3(BJ)": {"bonds_to_the_centre": [{"ligand": "tfac", "count": 2, "binds": "by 2 of its 2 possible donor atoms", "distances_Å": {"Ga–O": [1.954, 1.964]}, "sum_of_those_bonds'_orders": 0.87, "ligand's_intrinsic_charge_e": -0.4}, {"ligand": "tfac", "count": 1, "binds": "by 2 of its 2 possible donor atoms", "distances_Å": {"Ga–O": [1.951, 1.954]}, "sum_of_those_bonds'_orders": 0.88, "ligand's_intrinsic_charge_e": -0.39}], "angles_degrees": {"O–Ga–O": [88, 89, 90, 91, 92, 179]}, "centre's_charge_e": {"intrinsic": 1.19, "Bader": 2.09}, "dipole_moment_D": 3.66, "highest_filled_level_eV": -7.47, "orbital_gap_eV": 5.17, "zero_point_energy_kJ_per_mol": 713.2, "entropy_at_298_K_J_per_mol_K": 840, "strongest_harmonic_infrared_bands_[cm⁻¹,km/mol]": [[1223, 549], [1252, 536], [1343, 1008], [1597, 904], [1681, 1778]], "atoms_Å": "Ga 0.000 0.000 0.000; F -0.324 -1.088 -4.384; C 0.748 -0.330 -4.144; F 1.823 -1.119 -4.171; F 0.860 0.545 -5.146; C 0.617 0.347 -2.774; O 0.512 -0.486 -1.833; C 0.632 1.723 -2.701; C 0.563 2.419 -1.480; C 0.638 3.910 -1.477; O 0.440 1.871 -0.351; H 0.729 2.289 -3.614; H 0.899 4.316 -2.452; H 1.361 4.234 -0.729; H -0.336 4.301 -1.173; F -4.503 0.965 -0.805; C -3.915 0.073 -1.602; F -3.569 0.696 -2.731; F -4.820 -0.857 -1.912; C -2.668 -0.510 -0.925; O -1.823 0.376 -0.625; C -2.592 -1.872 -0.719; C -1.496 -2.485 -0.086; C -1.513 -3.959 0.149; O -0.466 -1.876 0.314; H -3.417 -2.489 -1.035; H -1.316 -4.155 1.204; H -2.456 -4.417 -0.142; H -0.698 -4.412 -0.420; F -0.978 1.982 4.082; C -0.558 0.718 4.132; F 0.205 0.585 5.220; F -1.625 -0.067 4.287; C 0.183 0.351 2.839; O -0.540 0.478 1.816; C 1.499 -0.057 2.916; C 2.254 -0.397 1.779; C 3.682 -0.807 1.939; O 1.817 -0.384 0.597; H 1.970 -0.106 3.884; H 3.799 -1.823 1.557; H 4.015 -0.764 2.973; H 4.308 -0.160 1.322"}}, {"species": "Ga(tfac)2", "name": "bis(trifluoroacetylacetonato)gallium", "formula": "C10H8F6GaO4", "spin": "doublet", "⟨S²⟩_in_ωB97M-V": 0.777, "starts_relaxed": {"by the learned potential": 32, "by DFT, until clearly higher": 3}, "in_PBE0-D3(BJ)": {"bonds_to_the_centre": [{"ligand": "tfac", "count": 1, "binds": "by 2 of its 2 possible donor atoms", "distances_Å": {"Ga–O": [1.863, 1.863]}, "sum_of_those_bonds'_orders": 1.11, "ligand's_intrinsic_charge_e": -0.41}, {"ligand": "tfac", "count": 1, "binds": "by 2 of its 2 possible donor atoms", "distances_Å": {"Ga–O": [1.798, 1.8]}, "sum_of_those_bonds'_orders": 1.35, "ligand's_intrinsic_charge_e": -0.91}], "angles_degrees": {"O–Ga–O": [98, 108, 112, 113]}, "centre's_charge_e": {"intrinsic": 1.32, "Bader": 2.0}, "centre's_intrinsic_spin_population": 0.0, "dipole_moment_D": 6.11, "highest_filled_level_eV": -4.36, "orbital_gap_eV": 1.03, "zero_point_energy_kJ_per_mol": 468.9, "entropy_at_298_K_J_per_mol_K": 640, "strongest_harmonic_infrared_bands_[cm⁻¹,km/mol]": [[614, 668], [848, 2585], [1166, 1778], [1214, 697], [1247, 2646]], "atoms_Å": "Ga 0.000 0.000 0.000; F 1.234 1.011 -4.242; C 1.950 1.587 -3.276; F 3.226 1.602 -3.664; F 1.541 2.848 -3.154; C 1.757 0.838 -1.959; O 0.532 0.826 -1.583; C 2.841 0.272 -1.325; C 2.758 -0.441 -0.120; C 3.976 -1.022 0.503; O 1.668 -0.645 0.523; H 3.811 0.381 -1.783; H 4.101 -0.602 1.503; H 3.837 -2.099 0.627; H 4.870 -0.834 -0.086; F -1.553 1.963 3.715; C -2.377 1.883 2.655; F -3.600 1.608 3.124; F -2.422 3.115 2.120; C -1.907 0.864 1.665; O -0.686 1.152 1.201; C -2.685 -0.227 1.313; C -2.365 -1.237 0.419; C -3.288 -2.359 0.117; O -1.208 -1.307 -0.257; H -3.652 -0.297 1.789; H -2.814 -3.316 0.356; H -4.216 -2.276 0.681; H -3.523 -2.380 -0.951"}}, {"species": "tfac", "name": "the neutral radical of the trifluoroacetylacetonato ligand", "formula": "C5H4F3O2", "smiles": "CC(=O)C=C([O])C(F)(F)F", "spin": "doublet", "⟨S²⟩_in_ωB97M-V": 0.773}], "run_times": ["search over shapes, conformers and spins, with the learned potential OrbMol-v2, 3 runs (14 to 43 atoms): 53 to 561 s each on 4 vCPUs (AMD EPYC).", "PBE0-D3(BJ) relaxations and vibrations, in the DFT code (43 atoms): 950 s on 32 vCPUs (Intel Xeon).", "single points in four functionals, with PBE0's charges and bond orders, in the DFT code (43 atoms): 429 s on 32 vCPUs (Intel Xeon).", "PBE0-D3(BJ) relaxations and vibrations, in the DFT code (29 atoms): 1,618 s on 16 vCPUs (AMD EPYC).", "single points in four functionals, with PBE0's charges and bond orders, in the DFT code (29 atoms): 322 s on 16 vCPUs (AMD EPYC).", "PBE0-D3(BJ) relaxations and vibrations, in the DFT code (14 atoms): 89 s on 8 vCPUs (AMD EPYC).", "single points in four functionals, with PBE0's charges and bond orders, in the DFT code (14 atoms): 87 s on 8 vCPUs (AMD EPYC).", "PBE0-D3(BJ) single points of the two unrelaxed fragments, in the DFT code (29 atoms): 29 s on 16 vCPUs (AMD EPYC)."]}